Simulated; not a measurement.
{"property": "binding energies and charge levels of a defect pair", "host": "α-quartz SiO₂", "formula": "SiO2", "space_group": "P3_221", "defect": "an interstitial F next to an interstitial H", "symbol": "F_i–H_i", "method": "The defects' values and the gaps are calculated by DFT, and not measured. The main ones are the hybrid HSE06's, with PBE0's and r²SCAN's beside them where those were obtained. The program is the DFT code, a plane-wave PAW code, at 420 eV, with one mean-value k-point in each supercell. In every functional the cell is held at r²SCAN's lattice, and the host's sites and the distances between them are r²SCAN's. At each charge r²SCAN relaxed many starts in the small cell (sites, bonds made or broken, spins and random moves), and the best of those in the main cell. HSE06 then relaxed the best few at the charges that might be stable, with further starts where a carrier might settle on one atom. PBE0, whose gap is wider, relaxed HSE06's lowest states again. Charged cells have Kumagai and Oba's correction (Phys. Rev. B 89, 195205), by our own code, with the static permittivity. Band edges are the perfect crystal's in the same functional, a hybrid's from a coarse mesh plus r²SCAN's change to a fine one, and they aren't shifted to the measured gap. As a check of the size, r²SCAN's lowest structures were relaxed again in the large cell. There is no spin–orbit coupling, dispersion term or vibrational energy. Each run's spin is collinear and fixed. Open shells with no net spin were tried only on dangling bonds in a covalent crystal, or where some moments had turned over by themselves. Holes on separate anions were mostly tried only with parallel spins, so their net spin is undecided.", "known_error": "Against 60 measured levels of pairs, most of them in Si and none a deep one in an oxide, this method's HSE06 missed by 0.09 eV on average and by at most 0.42, so close levels or spins may be in the wrong order, and 14 of the 60 came out metastable or at or beyond a band's edge. Against 18 measured binding energies HSE06 missed by 0.21 eV on average and by at most 0.74, nearly always binding too strongly. Other functionals' values weren't checked against measurements. Levels in wide-gap oxides and nitrides are probably less sure, since they move with the share of exact exchange. The large cell moved about 95% of r²SCAN's levels and bindings by 0.09 eV or less, though it tends to move a layered host's further. Searching 61 defects again, with three times the random moves, found a lower state in HSE06 for 5 of them, by 0.2 to 0.5 eV, and at 7 of 183 stable charges.", "definitions": "The two parts are nearest neighbours of their kinds of site, and an interstitial lies beside its partner or on an atom beside it. A binding energy is the separate parts' energy less the pair's, so it's positive where they attract. At a fixed charge the parts share it in the cheapest way that their counted states allow, which may leave a hole (h⁺) or an electron (e⁻) to the crystal. At a given Fermi level each has its own stable charge, and electrons come and go at that level. A neutral defect is the lowest of its neutral state and its charged ones with their carriers given to the crystal, at the band's edge or self-trapped. Each charge has the lowest sites, shape and spin that were found for it, so a level may join states on unlike sites. Levels are thermodynamic. Stable charges, structures and unlabelled values are HSE06's. A level at or just beyond an edge is of a localised state, and may lie inside the real gap, above all where HSE06's is too narrow. Another functional's values are for the same charges, from its own valence band, and may lie outside its own gap. They're left out where no such state was obtained in it, or its lowest isn't counted. A state isn't counted if a carrier has over 30% of its weight spread on the far half of the atoms, so shallow, hydrogen-like levels are missing, and such a donor or acceptor shows as charged across the gap. Nor is one in which the host breaks down at an extreme charge, by joining its anions with more holes than the parts bring or by further atoms leaving their sites, though most that have a milder charge's shape do count, as do most pairs with v_O at +2. Such states weren't searched in full. A state's energy is its cell's less the perfect cell's, with its electrons exchanged at the valence band's top and no reservoir for its atoms. Its nearest atoms are in Å from its middle. An atom's moment is the spin in its share of the cell, which can be a neighbour's dangling bond's. A small v is a vacancy.", "notes_with_values_in_HSE06_unless_they_name_another_method": ["Some of these results are doubtful; see the notes after them."], "band_gap_eV": {"HSE06": 7.78, "PBE0": 8.55, "r2SCAN": 6.6}, "binding_energies": {"at_fixed_charge": [{"reaction": "F_i(0) + H_i(+1) → F_i–H_i(+1)", "binding_eV": {"HSE06": 0.38, "PBE0": 0.37, "r2SCAN": 0.64, "r2SCAN_in_the_large_cell": 0.72}}, {"reaction": "F_i(-1) + H_i(+1) → F_i–H_i(0)", "binding_eV": {"HSE06": 2.32, "PBE0": 2.32, "r2SCAN": 2.31, "r2SCAN_in_the_large_cell": 2.33}}, {"reaction": "F_i(-1) + H_i(-1) → F_i–H_i(-2)", "binding_eV": {"HSE06": -0.49, "PBE0": -0.49, "r2SCAN": -0.44, "r2SCAN_in_the_large_cell": -0.43}}], "by_fermi_level_in_HSE06": [{"fermi_level": "the valence band's top", "reaction": "F_i(+1) + H_i(+1) + e⁻ → F_i–H_i(+1)", "binding_eV": {"HSE06": -0.5}}, {"fermi_level": "mid-gap", "reaction": "F_i(-1) + H_i(+1) → F_i–H_i(0)", "binding_eV": {"HSE06": 2.32}}, {"fermi_level": "the conduction band's bottom", "reaction": "F_i(-1) + H_i(-1) → F_i–H_i(-2)", "binding_eV": {"HSE06": -0.49}}], "between_neutral_defects_in_HSE06": {"binding_eV": {"HSE06": 5.84}, "with_their_carriers_in_the_crystal": []}}, "stable_charges_in_HSE06": [1, 0, -2], "charge_transition_levels": [{"transition": "(+1/0)", "above_valence_band_eV": {"HSE06": 0.11, "PBE0": 0.5, "r2SCAN": -0.37, "r2SCAN_in_the_large_cell": -0.31}, "below_conduction_band_in_HSE06_eV": 7.67}, {"transition": "(0/-2)", "above_valence_band_eV": {"HSE06": 6.53, "PBE0": 6.92, "r2SCAN": 5.58, "r2SCAN_in_the_large_cell": 5.59}, "below_conduction_band_in_HSE06_eV": 1.25}], "levels_of_metastable_charges_between": [{"transition": "(0/-1)", "above_valence_band_eV": {"HSE06": 7.77, "r2SCAN": 6.71}, "below_conduction_band_in_HSE06_eV": 0.01}, {"transition": "(-1/-2)", "above_valence_band_eV": {"HSE06": 5.29, "r2SCAN": 4.46}, "below_conduction_band_in_HSE06_eV": 2.5}], "parts_alone": {"F_i": {"stable_charges_in_HSE06": [1, 0, -1], "charge_transition_levels": [{"transition": "(+1/0)", "above_valence_band_eV": {"HSE06": 0.88, "PBE0": 1.27, "r2SCAN": -0.11, "r2SCAN_in_the_large_cell": -0.09}, "below_conduction_band_in_HSE06_eV": 6.9}, {"transition": "(0/-1)", "above_valence_band_eV": {"HSE06": 2.05, "PBE0": 2.44, "r2SCAN": 1.3, "r2SCAN_in_the_large_cell": 1.3}, "below_conduction_band_in_HSE06_eV": 5.74}]}, "H_i": {"stable_charges_in_HSE06": [1, -1], "charge_transition_levels": [{"transition": "(+1/-1)", "above_valence_band_eV": {"HSE06": 5.12, "PBE0": 5.52, "r2SCAN": 4.2, "r2SCAN_in_the_large_cell": 4.21}, "below_conduction_band_in_HSE06_eV": 2.66}], "levels_of_metastable_charges_between": [{"transition": "(+1/0)", "above_valence_band_eV": {"HSE06": 5.57, "PBE0": 5.96, "r2SCAN": 4.54, "r2SCAN_in_the_large_cell": 4.53}, "below_conduction_band_in_HSE06_eV": 2.21}, {"transition": "(0/-1)", "above_valence_band_eV": {"HSE06": 4.68, "PBE0": 5.08, "r2SCAN": 3.87, "r2SCAN_in_the_large_cell": 3.89}, "below_conduction_band_in_HSE06_eV": 3.11}]}}, "states": [{"method": "HSE06", "charge": 2, "stable_for_fermi_levels_eV": null, "net_spin_μB": 0, "structure": "One F lies between the sites, with 1 O at 1.40 Å. One H lies between the sites, with 1 O at 0.98 Å. Those two atoms are 2.86 Å apart.", "energy_eV": {"HSE06": -822.92}, "of_which_Kumagai_Oba_correction_eV": 1.55}, {"method": "HSE06", "charge": 1, "stable_for_fermi_levels_eV": [0.0, 0.11], "net_spin_μB": 1, "structure": "One F lies between the sites, with 1 Si at 1.62 Å and 1 O at 2.08 Å. One H lies between the sites, with 1 O at 1.01 Å. Those two atoms are 3.22 Å apart. Its largest moments, in μB, are 0.78 on O and 0.14 on F.", "energy_eV": {"HSE06": -823.288}, "of_which_Kumagai_Oba_correction_eV": 0.407, "nearest_atoms": ["F -0.14 -1.30 -0.93", "H 0.14 1.30 0.93", "O -0.15 0.39 0.62", "O 0.20 2.71 1.63", "Si 0.73 0.07 -0.92", "O 1.19 -0.79 -2.45", "Si -1.76 0.12 1.08"], "next_state_found": {"method": "HSE06", "higher_by_eV": {"HSE06": 0.15}, "net_spin_μB": 1, "structure": "One F lies between the sites, with 1 H at 1.03 Å, 3 O at 1.99 to 2.54 Å and 1 Si at 2.49 Å. One H lies between the sites, with 1 F at 1.03 Å and 1 O at 1.32 Å. Those two atoms are 1.03 Å apart. Its largest moments, in μB, are 0.67 on O and 0.21 on F."}}, {"method": "HSE06", "charge": 0, "stable_for_fermi_levels_eV": [0.11, 6.53], "net_spin_μB": 0, "structure": "One F lies between the sites, with 1 Si at 1.60 Å. One H lies between the sites, with 1 O at 0.97 Å. Those two atoms are 4.35 Å apart. Of the host's other atoms, these have drawn apart: O–Si from 1.61 to 2.32 Å.", "energy_eV": {"HSE06": -823.179}, "of_which_Kumagai_Oba_correction_eV": 0, "nearest_atoms": ["F -0.29 -1.93 0.97", "H 0.29 1.93 -0.97", "O -0.58 1.56 -0.79", "Si -0.35 -0.51 0.23", "O 2.00 3.08 -1.15", "Si -1.76 2.06 -1.81", "O -1.76 -0.01 0.79"], "next_state_found": {"method": "HSE06", "higher_by_eV": {"HSE06": 0.22}, "net_spin_μB": 0, "structure": "One F lies between the sites, with 1 Si at 1.59 Å. One H lies between the sites, with 1 O at 0.96 Å. Those two atoms are 4.22 Å apart. Of the host's other atoms, these have drawn apart: Si–O from 1.62 to 2.39 Å."}}, {"method": "HSE06", "charge": -1, "stable_for_fermi_levels_eV": null, "net_spin_μB": 1, "structure": "One H lies between the sites, with 1 Si at 2.18 Å, 5 O at 2.29 to 2.57 Å and 1 F at 2.54 Å. One F lies between the sites, with 1 Si at 1.69 Å. Those two atoms are 2.54 Å apart. Its largest moments, in μB, are 0.81 on H.", "energy_eV": {"HSE06": -815.407}, "of_which_Kumagai_Oba_correction_eV": 0.297}, {"method": "HSE06", "charge": -2, "stable_for_fermi_levels_eV": [6.53, 7.78], "net_spin_μB": 0, "structure": "One H lies between the sites, with 1 Si at 1.52 Å. One F lies between the sites, with 1 Si at 1.73 Å. Those two atoms are 2.30 Å apart.", "energy_eV": {"HSE06": -810.12}, "of_which_Kumagai_Oba_correction_eV": 1.316, "nearest_atoms": ["H -0.09 1.03 0.51", "F 0.09 -1.03 -0.51", "Si -1.15 0.06 0.01", "O -1.13 -0.76 1.56", "O -1.09 0.82 -1.58"], "next_state_found": {"method": "HSE06", "higher_by_eV": {"HSE06": 0.04}, "net_spin_μB": 0, "structure": "One F lies between the sites, with 2 Si at 1.91 Å, 2 O at 2.27 to 2.37 Å and 1 H at 2.31 Å. One H lies between the sites, with 1 Si at 1.51 Å. Those two atoms are 2.31 Å apart."}}], "search": {"charges_tried": [-4, -3, -2, -1, 0, 1, 2], "r2SCAN_relaxations_in_the_small_cell": 444, "r2SCAN_relaxations_in_the_main_cell": 57, "HSE06_relaxations": 26}, "host_crystal": {"lattice": "relaxed in r²SCAN", "primitive_cell_Å": ["4.9208 0.0000 0.0000", "-2.4604 4.2615 0.0000", "0.0000 0.0000 5.4165"], "atoms_Å": ["Si 2.3079 0.0000 3.6110", "Si -1.1539 1.9987 1.8055", "Si 1.3064 2.2628 0.0000", "O -1.0889 3.1153 2.9720", "O 0.3069 1.7608 1.1665", "O 0.7820 3.6469 4.7775", "O 3.2424 0.6146 2.4444", "O 1.3715 1.1462 4.2499", "O 2.7673 2.5007 0.6389"], "static_permittivity_in_r2SCAN_xx_yy_zz": [4.4, 4.4, 4.6], "supercells": {"small": {"atoms": 72, "nearest_image_Å": 10.1}, "main": {"atoms": 144, "nearest_image_Å": 13, "matrix": [[-2, 1, 0], [-2, -3, 0], [2, 1, 2]], "k_point": [0.23, -0.23, -0.25]}, "large": {"atoms": 288, "nearest_image_Å": 16.9}}}, "notes_on_the_results": {"notes_with_values_in_HSE06_unless_they_name_another_method": ["F_i(+1) is metastable: in r²SCAN the same atoms are 0.52 eV lower as another defect, which isn't counted and wasn't itself searched. There: One O lies between the sites, with 1 O at 1.52 Å and 1 Si at 1.65 Å. One F lies 0.48 Å from a 2-fold site of O, with 2 Si at 1.69 to 1.83 Å. Those two atoms are 2.38 Å apart.", "F_i(+1) is metastable: in HSE06 the same atoms are 0.21 eV lower as another defect, which isn't counted and wasn't itself searched. There: One O lies between the sites, with 1 O at 1.45 Å and 1 Si at 1.62 Å. One F lies 0.62 Å from a 2-fold site of O, with 2 Si at 1.72 Å. Those two atoms are 2.37 Å apart. Of the host's other atoms, these have drawn apart: Si–O from 1.61 to 2.31 Å.", "In r²SCAN, at some Fermi levels, the atoms of F_i are lower as another defect of charge +1, which isn't counted. There: One O lies between the sites, with 1 O at 1.52 Å and 1 Si at 1.65 Å. One F lies 0.48 Å from a 2-fold site of O, with 2 Si at 1.69 to 1.83 Å. Those two atoms are 2.38 Å apart."]}, "run_times": ["search of many r²SCAN relaxations, four at a time, in the small cell, 11 runs (73 to 74 atoms): 720 to 1,292 s each on 16 vCPUs (AMD EPYC).", "r²SCAN relaxation, in the main cell, 58 runs: 29 to 266 s each on 8 vCPUs (AMD EPYC, Intel Xeon).", "HSE06 band edges, in the primitive cell (9 atoms): 14 s on 32 vCPUs (AMD EPYC).", "r²SCAN band edges, in the primitive cell, 2 runs (9 atoms): 5 to 16 s each on 32 vCPUs (AMD EPYC).", "HSE06 relaxation, in the main cell, 27 runs: 5 to 21 s each on one H100.", "r²SCAN relaxation, in the large cell: 27 s on 32 vCPUs (AMD EPYC).", "r²SCAN relaxation, in the large cell, 3 runs: 6 to 9 s each on one H100.", "PBE0 relaxation, in the main cell, 4 runs: 5 to 8 s each on one H100.", "PBE0 band edges, in the primitive cell (9 atoms): 12 s on 32 vCPUs (AMD EPYC)."]}